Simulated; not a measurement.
{"formula": "Y2AsSe", "space_group": "R-3m", "property": "orbital make-up of the electronic states", "method": {"name": "r²SCAN, with Löwdin's projections of the states", "program": "our DFT code", "known_error": "In our tests on 61 crystals, our DFT code and VASP agreed within 0.05 eV on a centre and 1 point on a share nine times in ten, but another choice of orbitals often changes a share by 10 to 60% of itself, and typically moves a centre by 0.1 eV, or by 0.3 for an early metal's d and 0.7 for a metal's p."}, "notes": ["Our DFT code projects the states on free atoms' orbitals, made orthogonal by Löwdin's method, and our own script averages over energy, so counts and shares are approximate.", "A shell's centre is the mean energy of the middle 80% of its filled states, over all its element's atoms, and its marks are the means around their 10% and 90% points. Its count includes its share of the bonds, so a formally empty shell has one too.", "Energies are from the Fermi level, and states are counted down to −17 eV. A shell may have gaps between its marks, so its centre is a mean and needn't be a level. Weight in a distant band can pull a mark far out, and the centre too.", "Densities of states are of both spins, and are converged to about 5%, except beside narrow peaks and in dips. Those at the Fermi level are averaged over about 0.1 eV, so beside a steep edge they take in its tail.", "The rest of the states lies in shells that aren't named, such as most elements' outer s, or in no orbital, as between the atoms. Most metals' empty p shells aren't projected on, so their neighbours' counts and shares take in part of that weight.", "The d shell of Y is wide enough to take in part of the neighbours' states, so its weight in the filled states and at the Fermi level can be too high.", "These states are calculated without spin–orbit coupling, which would split Se 4p."], "structure": {"cell": {"a": 4.094, "c": 20.141}, "sites": [["Y", "6c", 0, 0, 0.2543], ["As", "3a", 0, 0, 0], ["Se", "3b", 0, 0, 0.5]], "relaxed_in": "r²SCAN", "starting_structure": "a calculated one from the Alexandria database"}, "values": {"filled_shells": {"Y 4d": {"electrons_per_atom": 2.0, "centre_eV": null, "lower_mark_eV": null, "upper_mark_eV": -0.5}, "As 4s": {"electrons_per_atom": 1.5, "centre_eV": -11.53, "lower_mark_eV": -11.8, "upper_mark_eV": -11.1}, "As 4p": {"electrons_per_atom": 4.0, "centre_eV": -3.39, "lower_mark_eV": -4.7, "upper_mark_eV": -2.6}, "Se 4p": {"electrons_per_atom": 4.7, "centre_eV": -4.93, "lower_mark_eV": -5.9, "upper_mark_eV": -3.6}}, "states_at_the_fermi_level_per_eV_per_atom": 0.34, "mean_states_per_eV_per_atom_in_ranges_from_the_fermi_level": {"−1.5 to 0 eV": 0.17, "−0.3 to 0 eV": 0.31, "0 to 0.3 eV": 0.35, "0 to 1.5 eV": 0.53}, "shares_at_the_fermi_level_percent": {"Y 4d": 84, "Se 4p": 5, "As 4p": 5, "the rest": 5}, "states_at_the_fermi_level_per_eV_per_atom_of_its_element": {"Y 4d": 0.57, "As 4s": 0.004, "As 4p": 0.07, "Se 4p": 0.075}}, "ground_state": {"method": "r²SCAN", "program": "our DFT code", "energy_above_hull_meV_per_atom": 0, "magnetic_order": "none"}, "notes_on_the_results": {"notes": ["Part of Y 4d lies far down, among the s bands, which pull its lower mark down to −10.0 eV, and can pull its centre too, which comes out at −3.79 eV, so neither is given as a value.", "Within 1.5 eV of the Fermi level the density of states, per eV and atom and averaged over about 0.1 eV, is highest (0.83) at the upper end of that range. Within 1.5 eV of the Fermi level it is lowest (0.019) at the lower end of that range."]}, "run_times": {"this_property": ["Our DFT code, r²SCAN single point with density of states (4 atoms, 10×10×10 k-mesh, 19×19×19 k-mesh for the density of states): 15 s on 16 vCPUs (AMD EPYC)."]}}